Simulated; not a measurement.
{"series": "elimination from an adsorbed fragment, as the face changes (reaction: SnH₃* + H* → SnH₂* + H₂(g); crystal: Si; cover of the other sites: H)", "what_changes": "the face", "about": "These values are gathered from the members' own records, and the series may have further members that aren't given here. A pair of members is compared in the methods that have both. The methods disagree on it if two put it in opposite orders, each by more than any stated margin, and it's otherwise too close to tell if one is within that margin. Signs are counted likewise. A percentage is null where the mean size is within the margin. Agreement between methods doesn't show that they're right.", "quantities": [{"quantity": "the barrier from the lowest earlier minimum on the surface to the saddle, in eV", "methods_and_checks": [{"for": ["(001)-2×1, at the two atoms of one dimer (Si–SnH₃ and Si–H)"], "about": "Plane-wave PAW DFT on slabs in VASP 6.6.1, with no zero-point terms. A learned potential proposed the structures, r²SCAN+rVV10 converged them, and any other method is a single point on those. This sort of step hasn't been checked against measurements. Where 17 of our saddles' energies from the gas were set against experiments, mostly for small molecules on silicon and metals, r²SCAN+rVV10 was off by 0.38 eV on average (70% of their mean size), and too low in 16. On the same structures the error was 0.30 eV (55%) in rev-vdW-DF2, 0.28 eV (51%) in RPBE. These checks, and any counts of repeated searches, are from calculations in our DFT code, another code. On our DFT code's structures for 81 cases, VASP's barriers and energies differed from that code's by a mean 0.016 eV in r²SCAN+rVV10 (1.4% of their mean size), by 0.009 eV or less in HSE06-D3(BJ) and RPBE (under 1%), and by 0.031 eV in rev-vdW-DF2 (3%). In the 38 quickest of 64 cases that were repeated whole, r²SCAN+rVV10's values differed by a median 0.013 eV (1%). But three of those searches ended with another path or site, and had values up to fourfold, or 1.5 eV, apart. RPBE has no dispersion term, so can put a state that dispersion binds, as it does a large adsorbed molecule, far too high. The methods' agreement is therefore also counted without it."}, {"for": ["(110), at two bonded surface atoms (Si–SnH₃ and Si–H)"], "about": "Plane-wave PAW DFT on slabs in VASP 6.6.1, with no zero-point terms. A learned potential proposed the structures, r²SCAN+rVV10 converged them, and any other method is a single point on those. This sort of step hasn't been checked against measurements. Where 17 of our saddles' energies from the gas were set against experiments, mostly for small molecules on silicon and metals, r²SCAN+rVV10 was off by 0.38 eV on average (70% of their mean size), and too low in 16. On the same structures the error was 0.30 eV (55%) in rev-vdW-DF2, 0.28 eV (51%) in RPBE. These checks, and any counts of repeated searches, are from calculations in our DFT code, another code. On our DFT code's structures for 81 cases, VASP's barriers and energies differed from that code's by a mean 0.016 eV in r²SCAN+rVV10 (1.4% of their mean size), by 0.009 eV or less in HSE06-D3(BJ) and RPBE (under 1%), and by 0.031 eV in rev-vdW-DF2 (3%). In the 38 quickest of 64 cases that were repeated whole, r²SCAN+rVV10's values differed by a median 0.013 eV (1%). But three of those searches ended with another path or site, and had values up to fourfold, or 1.5 eV, apart. RPBE has no dispersion term, so can put a state that dispersion binds, as it does a large adsorbed molecule, far too high. The methods' agreement is therefore also counted without it. A value “on a cluster” is a hybrid's on the slab, corrected to the named method on a cluster that is cut from it, and so isn't independent of that hybrid's."}], "members": [{"member": "(001)-2×1, at the two atoms of one dimer (Si–SnH₃ and Si–H)", "note": "Its own record lists a doubt.", "r²SCAN+rVV10": 2.08, "HSE06-D3(BJ)": 2.08, "rev-vdW-DF2": 1.89, "RPBE": 1.93}, {"member": "(110), at two bonded surface atoms (Si–SnH₃ and Si–H)", "note": "Its own record lists a doubt. Its largest rise ends at a product far above its lowest.", "r²SCAN+rVV10": 1.94, "CCSD(T) on a cluster": 2.21, "HSE06-D3(BJ)": 1.91, "rev-vdW-DF2": 1.68, "RPBE": 1.78, "ωB97M-V on a cluster": 2.19}], "agreement": {"margin": 0.03, "all methods but RPBE and CCSD(T) on a cluster and ωB97M-V on a cluster": {"on_each_member's_sign": {"agree": 2, "disagree": 0}, "on_each_pair's_order": {"agree": 1, "disagree": 0}}, "all methods": {"on_each_member's_sign": {"agree": 2, "disagree": 0}, "on_each_pair's_order": {"agree": 1, "disagree": 0}}, "HSE06-D3(BJ) against r²SCAN+rVV10": {"on_each_member's_sign": {"agree": 2, "disagree": 0}, "on_each_pair's_order": {"agree": 1, "disagree": 0}, "mean_difference": -0.015, "mean_absolute_difference_as_percent_of_the_mean_size": 0.7, "mean_absolute_difference_in_changes_between_members_as_percent_of_their_mean_size": 21.4}, "rev-vdW-DF2 against r²SCAN+rVV10": {"on_each_member's_sign": {"agree": 2, "disagree": 0}, "on_each_pair's_order": {"agree": 1, "disagree": 0}, "mean_difference": -0.225, "mean_absolute_difference_as_percent_of_the_mean_size": 11.2, "mean_absolute_difference_in_changes_between_members_as_percent_of_their_mean_size": 50.0}, "RPBE against r²SCAN+rVV10": {"on_each_member's_sign": {"agree": 2, "disagree": 0}, "on_each_pair's_order": {"agree": 1, "disagree": 0}, "mean_difference": -0.155, "mean_absolute_difference_as_percent_of_the_mean_size": 7.7, "mean_absolute_difference_in_changes_between_members_as_percent_of_their_mean_size": 7.1}}}, {"quantity": "the largest rise on the whole way from the reactants to the products, any desorption included, in eV", "methods_and_checks": [{"for": ["(001)-2×1, at the two atoms of one dimer (Si–SnH₃ and Si–H)"], "about": "Plane-wave PAW DFT on slabs in VASP 6.6.1, with no zero-point terms. A learned potential proposed the structures, r²SCAN+rVV10 converged them, and any other method is a single point on those. This sort of step hasn't been checked against measurements. Where 17 of our saddles' energies from the gas were set against experiments, mostly for small molecules on silicon and metals, r²SCAN+rVV10 was off by 0.38 eV on average (70% of their mean size), and too low in 16. On the same structures the error was 0.30 eV (55%) in rev-vdW-DF2, 0.28 eV (51%) in RPBE. These checks, and any counts of repeated searches, are from calculations in our DFT code, another code. On our DFT code's structures for 81 cases, VASP's barriers and energies differed from that code's by a mean 0.016 eV in r²SCAN+rVV10 (1.4% of their mean size), by 0.009 eV or less in HSE06-D3(BJ) and RPBE (under 1%), and by 0.031 eV in rev-vdW-DF2 (3%). In the 38 quickest of 64 cases that were repeated whole, r²SCAN+rVV10's values differed by a median 0.013 eV (1%). But three of those searches ended with another path or site, and had values up to fourfold, or 1.5 eV, apart. RPBE has no dispersion term, so can put a state that dispersion binds, as it does a large adsorbed molecule, far too high. The methods' agreement is therefore also counted without it."}, {"for": ["(110), at two bonded surface atoms (Si–SnH₃ and Si–H)"], "about": "Plane-wave PAW DFT on slabs in VASP 6.6.1, with no zero-point terms. A learned potential proposed the structures, r²SCAN+rVV10 converged them, and any other method is a single point on those. This sort of step hasn't been checked against measurements. Where 17 of our saddles' energies from the gas were set against experiments, mostly for small molecules on silicon and metals, r²SCAN+rVV10 was off by 0.38 eV on average (70% of their mean size), and too low in 16. On the same structures the error was 0.30 eV (55%) in rev-vdW-DF2, 0.28 eV (51%) in RPBE. These checks, and any counts of repeated searches, are from calculations in our DFT code, another code. On our DFT code's structures for 81 cases, VASP's barriers and energies differed from that code's by a mean 0.016 eV in r²SCAN+rVV10 (1.4% of their mean size), by 0.009 eV or less in HSE06-D3(BJ) and RPBE (under 1%), and by 0.031 eV in rev-vdW-DF2 (3%). In the 38 quickest of 64 cases that were repeated whole, r²SCAN+rVV10's values differed by a median 0.013 eV (1%). But three of those searches ended with another path or site, and had values up to fourfold, or 1.5 eV, apart. RPBE has no dispersion term, so can put a state that dispersion binds, as it does a large adsorbed molecule, far too high. The methods' agreement is therefore also counted without it. A value “on a cluster” is a hybrid's on the slab, corrected to the named method on a cluster that is cut from it, and so isn't independent of that hybrid's."}], "members": [{"member": "(001)-2×1, at the two atoms of one dimer (Si–SnH₃ and Si–H)", "note": "Its own record lists a doubt.", "r²SCAN+rVV10": 2.08, "HSE06-D3(BJ)": 2.08, "rev-vdW-DF2": 1.96, "RPBE": 1.93}, {"member": "(110), at two bonded surface atoms (Si–SnH₃ and Si–H)", "note": "Its own record lists a doubt. Its largest rise ends at a product far above its lowest.", "r²SCAN+rVV10": 1.98, "CCSD(T) on a cluster": 2.21, "HSE06-D3(BJ)": 1.99, "rev-vdW-DF2": 1.7, "RPBE": 1.78, "ωB97M-V on a cluster": 2.19}], "agreement": {"margin": 0.03, "all methods but RPBE and CCSD(T) on a cluster and ωB97M-V on a cluster": {"on_each_member's_sign": {"agree": 2, "disagree": 0}, "on_each_pair's_order": {"agree": 1, "disagree": 0}}, "all methods": {"on_each_member's_sign": {"agree": 2, "disagree": 0}, "on_each_pair's_order": {"agree": 1, "disagree": 0}}, "HSE06-D3(BJ) against r²SCAN+rVV10": {"on_each_member's_sign": {"agree": 2, "disagree": 0}, "on_each_pair's_order": {"agree": 1, "disagree": 0}, "mean_difference": 0.005, "mean_absolute_difference_as_percent_of_the_mean_size": 0.2, "mean_absolute_difference_in_changes_between_members_as_percent_of_their_mean_size": 10.0}, "rev-vdW-DF2 against r²SCAN+rVV10": {"on_each_member's_sign": {"agree": 2, "disagree": 0}, "on_each_pair's_order": {"agree": 1, "disagree": 0}, "mean_difference": -0.2, "mean_absolute_difference_as_percent_of_the_mean_size": 9.9, "mean_absolute_difference_in_changes_between_members_as_percent_of_their_mean_size": 160.0}, "RPBE against r²SCAN+rVV10": {"on_each_member's_sign": {"agree": 2, "disagree": 0}, "on_each_pair's_order": {"agree": 1, "disagree": 0}, "mean_difference": -0.175, "mean_absolute_difference_as_percent_of_the_mean_size": 8.6, "mean_absolute_difference_in_changes_between_members_as_percent_of_their_mean_size": 50.0}}}, {"quantity": "the reaction energy, in eV", "methods_and_checks": [{"for": ["(001)-2×1, at the two atoms of one dimer (Si–SnH₃ and Si–H)"], "about": "Plane-wave PAW DFT on slabs in VASP 6.6.1, with no zero-point terms. A learned potential proposed the structures, r²SCAN+rVV10 converged them, and any other method is a single point on those. This sort of step hasn't been checked against measurements. Where 17 of our saddles' energies from the gas were set against experiments, mostly for small molecules on silicon and metals, r²SCAN+rVV10 was off by 0.38 eV on average (70% of their mean size), and too low in 16. On the same structures the error was 0.30 eV (55%) in rev-vdW-DF2, 0.28 eV (51%) in RPBE. These checks, and any counts of repeated searches, are from calculations in our DFT code, another code. On our DFT code's structures for 81 cases, VASP's barriers and energies differed from that code's by a mean 0.016 eV in r²SCAN+rVV10 (1.4% of their mean size), by 0.009 eV or less in HSE06-D3(BJ) and RPBE (under 1%), and by 0.031 eV in rev-vdW-DF2 (3%). In the 38 quickest of 64 cases that were repeated whole, r²SCAN+rVV10's values differed by a median 0.013 eV (1%). But three of those searches ended with another path or site, and had values up to fourfold, or 1.5 eV, apart. RPBE has no dispersion term, so can put a state that dispersion binds, as it does a large adsorbed molecule, far too high. The methods' agreement is therefore also counted without it."}, {"for": ["(110), at two bonded surface atoms (Si–SnH₃ and Si–H)"], "about": "Plane-wave PAW DFT on slabs in VASP 6.6.1, with no zero-point terms. A learned potential proposed the structures, r²SCAN+rVV10 converged them, and any other method is a single point on those. This sort of step hasn't been checked against measurements. Where 17 of our saddles' energies from the gas were set against experiments, mostly for small molecules on silicon and metals, r²SCAN+rVV10 was off by 0.38 eV on average (70% of their mean size), and too low in 16. On the same structures the error was 0.30 eV (55%) in rev-vdW-DF2, 0.28 eV (51%) in RPBE. These checks, and any counts of repeated searches, are from calculations in our DFT code, another code. On our DFT code's structures for 81 cases, VASP's barriers and energies differed from that code's by a mean 0.016 eV in r²SCAN+rVV10 (1.4% of their mean size), by 0.009 eV or less in HSE06-D3(BJ) and RPBE (under 1%), and by 0.031 eV in rev-vdW-DF2 (3%). In the 38 quickest of 64 cases that were repeated whole, r²SCAN+rVV10's values differed by a median 0.013 eV (1%). But three of those searches ended with another path or site, and had values up to fourfold, or 1.5 eV, apart. RPBE has no dispersion term, so can put a state that dispersion binds, as it does a large adsorbed molecule, far too high. The methods' agreement is therefore also counted without it. A value “on a cluster” is a hybrid's on the slab, corrected to the named method on a cluster that is cut from it, and so isn't independent of that hybrid's."}], "members": [{"member": "(001)-2×1, at the two atoms of one dimer (Si–SnH₃ and Si–H)", "note": "Its own record lists a doubt.", "r²SCAN+rVV10": 1.06, "HSE06-D3(BJ)": 1.13, "rev-vdW-DF2": 0.97, "RPBE": 0.9}, {"member": "(110), at two bonded surface atoms (Si–SnH₃ and Si–H)", "note": "Its own record lists a doubt. Its largest rise ends at a product far above its lowest.", "r²SCAN+rVV10": 1.33, "HSE06-D3(BJ)": 1.4, "rev-vdW-DF2": 1.22, "RPBE": 1.06}], "agreement": {"margin": 0.03, "all methods but RPBE": {"on_each_member's_sign": {"agree": 2, "disagree": 0}, "on_each_pair's_order": {"agree": 1, "disagree": 0}}, "all methods": {"on_each_member's_sign": {"agree": 2, "disagree": 0}, "on_each_pair's_order": {"agree": 1, "disagree": 0}}, "HSE06-D3(BJ) against r²SCAN+rVV10": {"on_each_member's_sign": {"agree": 2, "disagree": 0}, "on_each_pair's_order": {"agree": 1, "disagree": 0}, "mean_difference": 0.07, "mean_absolute_difference_as_percent_of_the_mean_size": 5.9, "mean_absolute_difference_in_changes_between_members_as_percent_of_their_mean_size": 0.0}, "rev-vdW-DF2 against r²SCAN+rVV10": {"on_each_member's_sign": {"agree": 2, "disagree": 0}, "on_each_pair's_order": {"agree": 1, "disagree": 0}, "mean_difference": -0.1, "mean_absolute_difference_as_percent_of_the_mean_size": 8.4, "mean_absolute_difference_in_changes_between_members_as_percent_of_their_mean_size": 7.4}, "RPBE against r²SCAN+rVV10": {"on_each_member's_sign": {"agree": 2, "disagree": 0}, "on_each_pair's_order": {"agree": 1, "disagree": 0}, "mean_difference": -0.215, "mean_absolute_difference_as_percent_of_the_mean_size": 18.0, "mean_absolute_difference_in_changes_between_members_as_percent_of_their_mean_size": 40.7}}}]}